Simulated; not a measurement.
{"material": "amorphous Ta₀.₉Ti₀.₁O₂.₄₅ on GaN", "family": "amorphous insulators on GaN and silicon carbide", "design": {"channel": "GaN", "host": "Ta", "guest": "Ti", "share": 0.1, "nitrogen": 0}, "what": "one periodic stack of amorphous Ta₀.₉Ti₀.₁O₂.₄₅ and GaN(0001), with two interfaces", "formula": "Ga120Ta26Ti3H18N120O80", "method": "Quenched from the melt with the learned potential PET-MAD, and partly relaxed in r²SCAN with the channel's inner planes held. The barriers use this stack's line-up, HSE06 edges for the channel, and dielectric-dependent PBE0 edges for the vibrating glass. The channel is two mirrored halves, whose backs are capped with hydrogen and face each other across a gap.", "check_against_measurements": {"summary": "Barriers for holes were compared with 18 photoemission values from three groups, mostly of simple oxides on GaN. A change of insulator within one group's values was 0.63 eV off, against 1.03 eV for predicting no change, but among the metal oxides alone it was hardly better than predicting no change. Barriers for electrons failed the same check (1.6 eV off, no better than no change), and oxynitrides, the interface's own dipole and the other properties are unchecked.", "properties": {"barrier for holes": {"bar": "missed, with an error in a change of 0.63 eV, where 0.5 was allowed and predicting no change gives 1.03", "least_change_taken_as_resolved": "0.65 eV"}}, "failed": {"barrier for electrons": "an error in a change of 1.63 eV, against a bar of 0.50 and 1.60 for predicting no change"}}, "known_limit": "Against 12 measured cases on GaN and SiC, ten of this method's conduction edges were within about 0.8 eV, as often high as low. MgO's was about 3 eV too low, and that of an oxide of Al and Ti 1.5 eV too high. So a change in the barrier for electrons between insulators was no better than predicting none.", "caveats": ["By our own rule, a cell is partly crystallised if its cations' strongest Bragg peak is over half a perfect crystal's. Glassy ones have 0.15 to 0.4 of it, and some lie between.", "The hybrid's gaps of these glasses can miss those of real films by about 2 eV either way. Silica's is 9.9 eV against a measured 8.9 (Afanas'ev and Stesmans, 2000), and MgO's barriers on GaN are 2.3 eV for holes and 0.1 for electrons, against a measured 1.2 and 2.8 (Supardan and colleagues, 2019)."], "against_photoemission": "This very pair wasn't compared. In the check's Ta₂O₅ on GaN, the insulator's conduction edge over the channel's valence edge is 0.78 eV above one group's measured value, and the barrier for holes is 0.44 eV above one group's measured value. This design may miss by another amount.", "quench_ps": 13.8, "partly_crystallised": false, "strongest_bragg_peak_of_the_cations": 0.262, "barriers_ev": {"electrons": 1.12, "holes": 1.204}, "r2scan_gap_at_one_k_point_ev": 2.309, "largest_force_left_ev_angstrom": 0.237, "structure_from_learned_potential": {"lattice_angstrom": [[9.567, 5.524, 0.0], [-9.567, 5.524, 0.0], [0.0, 0.0, 46.765]], "sites_fractional": [["Ga", 0.0032, 0.5021, 0.5986], ["Ga", 0.1648, 0.8369, 0.6004], ["Ga", 0.9985, 0.003, 0.6001], ["Ga", 0.1673, 0.3344, 0.6002], ["Ga", 0.3357, 0.6769, 0.6024], ["Ga", 0.3308, 0.1661, 0.599], ["Ga", 0.5012, 0.5043, 0.5988], ["Ga", 0.6694, 0.8375, 0.5986], ["Ga", 0.4985, 0.0041, 0.5962], ["Ga", 0.6592, 0.3324, 0.6022], ["Ga", 0.8336, 0.6715, 0.6], ["Ga", 0.8355, 0.1706, 0.6004], ["N", 0.1683, 0.6717, 0.5866], ["N", 0.3279, 0.0003, 0.5846], ["N", 0.1653, 0.1683, 0.5858], ["N", 0.3327, 0.5066, 0.588], ["N", 0.5023, 0.8366, 0.5857], ["N", 0.4971, 0.3351, 0.586], ["N", 0.668, 0.67, 0.5851], ["N", 0.8342, 0.0053, 0.5859], ["N", 0.6702, 0.173, 0.5867], ["N", 0.831, 0.5001, 0.5884], ["N", 0.9987, 0.8366, 0.586], ["N", 0.0008, 0.3338, 0.5855], ["Ga", 0.1677, 0.6679, 0.5448], ["Ga", 0.3315, 0.9998, 0.5437], ["Ga", 0.1663, 0.1667, 0.5445], ["Ga", 0.3329, 0.5012, 0.5453], ["Ga", 0.5, 0.8328, 0.5443], ["Ga", 0.4998, 0.3333, 0.5445], ["Ga", 0.6673, 0.6673, 0.544], ["Ga", 0.8339, 0.001, 0.5444], ["Ga", 0.6683, 0.1685, 0.5447], ["Ga", 0.8325, 0.4997, 0.5454], ["Ga", 0.0, 0.834, 0.5446], ["Ga", 0.0001, 0.3327, 0.5443], ["N", 0.0, 0.5, 0.5307], ["N", 0.1667, 0.8333, 0.5307], ["N", 0.0, 0.0, 0.5307], ["N", 0.1667, 0.3333, 0.5307], ["N", 0.3333, 0.6667, 0.5307], ["N", 0.3333, 0.1667, 0.5307], ["N", 0.5, 0.5, 0.5307], ["N", 0.6667, 0.8333, 0.5307], ["N", 0.5, 0.0, 0.5307], ["N", 0.6667, 0.3333, 0.5307], ["N", 0.8333, 0.6667, 0.5307], ["N", 0.8333, 0.1667, 0.5307], ["Ga", 0.0, 0.5, 0.4889], ["Ga", 0.1667, 0.8333, 0.4889], ["Ga", 0.0, 0.0, 0.4889], ["Ga", 0.1667, 0.3333, 0.4889], ["Ga", 0.3333, 0.6667, 0.4889], ["Ga", 0.3333, 0.1667, 0.4889], ["Ga", 0.5, 0.5, 0.4889], ["Ga", 0.6667, 0.8333, 0.4889], ["Ga", 0.5, 0.0, 0.4889], ["Ga", 0.6667, 0.3333, 0.4889], ["Ga", 0.8333, 0.6667, 0.4889], ["Ga", 0.8333, 0.1667, 0.4889], ["N", 0.1667, 0.6667, 0.4752], ["N", 0.3333, 1.0, 0.4752], ["N", 0.1667, 0.1667, 0.4752], ["N", 0.3333, 0.5, 0.4752], ["N", 0.5, 0.8333, 0.4752], ["N", 0.5, 0.3333, 0.4752], ["N", 0.6667, 0.6667, 0.4752], ["N", 0.8333, 1.0, 0.4752], ["N", 0.6667, 0.1667, 0.4752], ["N", 0.8333, 0.5, 0.4752], ["N", 0.0, 0.8333, 0.4752], ["N", 1.0, 0.3333, 0.4752], ["Ga", 0.1667, 0.6667, 0.4334], ["Ga", 0.3333, 1.0, 0.4334], ["Ga", 0.1667, 0.1667, 0.4334], ["Ga", 0.3333, 0.5, 0.4334], ["Ga", 0.5, 0.8333, 0.4334], ["Ga", 0.5, 0.3333, 0.4334], ["Ga", 0.6667, 0.6667, 0.4334], ["Ga", 0.8333, 1.0, 0.4334], ["Ga", 0.6667, 0.1667, 0.4334], ["Ga", 0.8333, 0.5, 0.4334], ["Ga", 0.0, 0.8333, 0.4334], ["Ga", 1.0, 0.3333, 0.4334], ["N", 0.0, 0.5, 0.4197], ["N", 0.1667, 0.8333, 0.4197], ["N", 0.0, 0.0, 0.4197], ["N", 0.1667, 0.3333, 0.4197], ["N", 0.3333, 0.6667, 0.4197], ["N", 0.3333, 0.1667, 0.4197], ["N", 0.5, 0.5, 0.4197], ["N", 0.6667, 0.8333, 0.4197], ["N", 0.5, 0.0, 0.4197], ["N", 0.6667, 0.3333, 0.4197], ["N", 0.8333, 0.6667, 0.4197], ["N", 0.8333, 0.1667, 0.4197], ["Ga", 0.0, 0.5, 0.3778], ["Ga", 0.1667, 0.8333, 0.3778], ["Ga", 0.0, 0.0, 0.3778], ["Ga", 0.1667, 0.3333, 0.3778], ["Ga", 0.3333, 0.6667, 0.3778], ["Ga", 0.3333, 0.1667, 0.3778], ["Ga", 0.5, 0.5, 0.3778], ["Ga", 0.6667, 0.8333, 0.3778], ["Ga", 0.5, 0.0, 0.3778], ["Ga", 0.6667, 0.3333, 0.3778], ["Ga", 0.8333, 0.6667, 0.3778], ["Ga", 0.8333, 0.1667, 0.3778], ["N", 0.1667, 0.6667, 0.3641], ["N", 0.3333, 1.0, 0.3641], ["N", 0.1667, 0.1667, 0.3641], ["N", 0.3333, 0.5, 0.3641], ["N", 0.5, 0.8333, 0.3641], ["N", 0.5, 0.3333, 0.3641], ["N", 0.6667, 0.6667, 0.3641], ["N", 0.8333, 1.0, 0.3641], ["N", 0.6667, 0.1667, 0.3641], ["N", 0.8333, 0.5, 0.3641], ["N", 0.0, 0.8333, 0.3641], ["N", 1.0, 0.3333, 0.3641], ["H", 0.3333, 1.0, 0.3423], ["H", 0.1667, 0.1667, 0.3423], ["H", 0.3333, 0.5, 0.3423], ["H", 0.5, 0.8333, 0.3423], ["H", 0.6667, 0.6667, 0.3423], ["H", 0.6667, 0.1667, 0.3423], ["H", 0.8333, 0.5, 0.3423], ["H", 0.0, 0.8333, 0.3423], ["H", 1.0, 0.3333, 0.3423], ["Ga", 0.0052, 0.5061, 0.0009], ["Ga", 0.1742, 0.8363, 0.9996], ["Ga", 0.0004, 0.9988, 0.0008], ["Ga", 0.1678, 0.3356, 0.0055], ["Ga", 0.3392, 0.6717, 0.999], ["Ga", 0.3402, 0.174, 0.9997], ["Ga", 0.5057, 0.5019, 0.9993], ["Ga", 0.6702, 0.8352, 0.0012], ["Ga", 0.5028, 0.0018, 0.9997], ["Ga", 0.672, 0.3407, 0.9998], ["Ga", 0.8399, 0.6694, 0.9995], ["Ga", 0.8392, 0.1706, 0.0016], ["N", 0.1749, 0.6711, 0.0142], ["N", 0.3368, 0.0063, 0.0132], ["N", 0.1691, 0.1686, 0.0136], ["N", 0.3373, 0.5024, 0.0128], ["N", 0.5038, 0.8364, 0.0143], ["N", 0.5048, 0.3378, 0.0143], ["N", 0.6714, 0.6673, 0.0136], ["N", 0.8355, 0.0012, 0.0146], ["N", 0.6704, 0.171, 0.0124], ["N", 0.838, 0.5034, 0.0145], ["N", 0.0063, 0.8355, 0.0134], ["N", 0.0049, 0.3402, 0.0153], ["Ga", 0.1681, 0.6675, 0.0554], ["Ga", 0.3336, 0.0006, 0.0551], ["Ga", 0.1672, 0.1658, 0.0559], ["Ga", 0.3355, 0.5021, 0.0556], ["Ga", 0.5003, 0.8338, 0.0555], ["Ga", 0.5009, 0.3342, 0.0555], ["Ga", 0.6677, 0.6665, 0.0553], ["Ga", 0.8333, 0.9996, 0.0559], ["Ga", 0.6666, 0.1673, 0.055], ["Ga", 0.8337, 0.5005, 0.0556], ["Ga", 0.0008, 0.8328, 0.0552], ["Ga", 0.9999, 0.3347, 0.0567], ["N", 0.0, 0.5, 0.0692], ["N", 0.1667, 0.8333, 0.0692], ["N", 0.0, 0.0, 0.0692], ["N", 0.1667, 0.3333, 0.0692], ["N", 0.3333, 0.6667, 0.0692], ["N", 0.3333, 0.1667, 0.0692], ["N", 0.5, 0.5, 0.0692], ["N", 0.6667, 0.8333, 0.0692], ["N", 0.5, 0.0, 0.0692], ["N", 0.6667, 0.3333, 0.0692], ["N", 0.8333, 0.6667, 0.0692], ["N", 0.8333, 0.1667, 0.0692], ["Ga", 0.0, 0.5, 0.1111], ["Ga", 0.1667, 0.8333, 0.1111], ["Ga", 0.0, 0.0, 0.1111], ["Ga", 0.1667, 0.3333, 0.1111], ["Ga", 0.3333, 0.6667, 0.1111], ["Ga", 0.3333, 0.1667, 0.1111], ["Ga", 0.5, 0.5, 0.1111], ["Ga", 0.6667, 0.8333, 0.1111], ["Ga", 0.5, 0.0, 0.1111], ["Ga", 0.6667, 0.3333, 0.1111], ["Ga", 0.8333, 0.6667, 0.1111], ["Ga", 0.8333, 0.1667, 0.1111], ["N", 0.1667, 0.6667, 0.1248], ["N", 0.3333, 1.0, 0.1248], ["N", 0.1667, 0.1667, 0.1248], ["N", 0.3333, 0.5, 0.1248], ["N", 0.5, 0.8333, 0.1248], ["N", 0.5, 0.3333, 0.1248], ["N", 0.6667, 0.6667, 0.1248], ["N", 0.8333, 1.0, 0.1248], ["N", 0.6667, 0.1667, 0.1248], ["N", 0.8333, 0.5, 0.1248], ["N", 0.0, 0.8333, 0.1248], ["N", 1.0, 0.3333, 0.1248], ["Ga", 0.1667, 0.6667, 0.1666], ["Ga", 0.3333, 1.0, 0.1666], ["Ga", 0.1667, 0.1667, 0.1666], ["Ga", 0.3333, 0.5, 0.1666], ["Ga", 0.5, 0.8333, 0.1666], ["Ga", 0.5, 0.3333, 0.1666], ["Ga", 0.6667, 0.6667, 0.1666], ["Ga", 0.8333, 1.0, 0.1666], ["Ga", 0.6667, 0.1667, 0.1666], ["Ga", 0.8333, 0.5, 0.1666], ["Ga", 0.0, 0.8333, 0.1666], ["Ga", 1.0, 0.3333, 0.1666], ["N", 0.0, 0.5, 0.1803], ["N", 0.1667, 0.8333, 0.1803], ["N", 0.0, 0.0, 0.1803], ["N", 0.1667, 0.3333, 0.1803], ["N", 0.3333, 0.6667, 0.1803], ["N", 0.3333, 0.1667, 0.1803], ["N", 0.5, 0.5, 0.1803], ["N", 0.6667, 0.8333, 0.1803], ["N", 0.5, 0.0, 0.1803], ["N", 0.6667, 0.3333, 0.1803], ["N", 0.8333, 0.6667, 0.1803], ["N", 0.8333, 0.1667, 0.1803], ["Ga", 0.0, 0.5, 0.2221], ["Ga", 0.1667, 0.8333, 0.2221], ["Ga", 0.0, 0.0, 0.2221], ["Ga", 0.1667, 0.3333, 0.2221], ["Ga", 0.3333, 0.6667, 0.2221], ["Ga", 0.3333, 0.1667, 0.2221], ["Ga", 0.5, 0.5, 0.2221], ["Ga", 0.6667, 0.8333, 0.2221], ["Ga", 0.5, 0.0, 0.2221], ["Ga", 0.6667, 0.3333, 0.2221], ["Ga", 0.8333, 0.6667, 0.2221], ["Ga", 0.8333, 0.1667, 0.2221], ["N", 0.1667, 0.6667, 0.2358], ["N", 0.3333, 1.0, 0.2358], ["N", 0.1667, 0.1667, 0.2358], ["N", 0.3333, 0.5, 0.2358], ["N", 0.5, 0.8333, 0.2358], ["N", 0.5, 0.3333, 0.2358], ["N", 0.6667, 0.6667, 0.2358], ["N", 0.8333, 1.0, 0.2358], ["N", 0.6667, 0.1667, 0.2358], ["N", 0.8333, 0.5, 0.2358], ["N", 0.0, 0.8333, 0.2358], ["N", 1.0, 0.3333, 0.2358], ["H", 0.3333, 1.0, 0.2576], ["H", 0.1667, 0.1667, 0.2576], ["H", 0.3333, 0.5, 0.2576], ["H", 0.5, 0.8333, 0.2576], ["H", 0.6667, 0.6667, 0.2576], ["H", 0.6667, 0.1667, 0.2576], ["H", 0.8333, 0.5, 0.2576], ["H", 0.0, 0.8333, 0.2576], ["H", 1.0, 0.3333, 0.2576], ["O", 0.1344, 0.8283, 0.6395], ["O", 0.883, 0.5471, 0.798], ["O", 0.4677, 0.0172, 0.6336], ["Ta", 0.6659, 0.6722, 0.6618], ["O", 0.9258, 0.1182, 0.8128], ["Ta", 0.4323, 0.8958, 0.664], ["O", 0.8679, 0.5318, 0.9148], ["O", 0.3441, 0.2725, 0.686], ["O", 0.609, 0.7148, 0.8552], ["O", 0.1954, 0.6801, 0.9165], ["O", 0.9112, 0.3205, 0.7437], ["O", 0.5384, 0.538, 0.6372], ["O", 0.1557, 0.3305, 0.7623], ["O", 0.1301, 0.8101, 0.8036], ["O", 0.8352, 0.6947, 0.6397], ["O", 0.8375, 0.8131, 0.81], ["Ti", 0.0714, 0.168, 0.7885], ["Ta", 0.485, 0.2292, 0.6714], ["O", 0.0028, 0.2566, 0.8628], ["O", 0.828, 0.8526, 0.6822], ["O", 0.1787, 0.305, 0.9407], ["O", 0.9618, 0.3601, 0.8003], ["O", 0.8552, 0.6686, 0.96], ["O", 0.9357, 0.076, 0.7588], ["O", 0.8494, 0.5148, 0.7394], ["O", 0.6106, 0.3088, 0.6404], ["O", 0.447, 0.1608, 0.8031], ["O", 0.7147, 0.5424, 0.8687], ["Ta", 0.181, 0.9944, 0.8951], ["O", 0.677, 0.3837, 0.9617], ["O", 0.1819, 0.4651, 0.688], ["O", 0.7604, 0.038, 0.8556], ["O", 0.0526, 0.8256, 0.9122], ["O", 0.1731, 0.9804, 0.8556], ["Ta", 0.2683, 0.7682, 0.7934], ["O", 0.1579, 0.3105, 0.6398], ["O", 0.8506, 0.1005, 0.9122], ["O", 0.002, 0.0067, 0.9618], ["O", 0.8577, 0.1727, 0.6412], ["O", 0.1097, 0.0351, 0.7982], ["Ta", 0.1717, 0.157, 0.6654], ["O", 0.5034, 0.5129, 0.9591], ["O", 0.9648, 0.6689, 0.6869], ["O", 0.6411, 0.4232, 0.8193], ["O", 0.408, 0.5185, 0.9076], ["O", 0.3921, 0.9022, 0.7692], ["Ti", 0.9228, 0.0849, 0.8783], ["O", 0.3921, 0.8889, 0.8227], ["Ta", 0.041, 0.6646, 0.9347], ["O", 0.9976, 0.0068, 0.64], ["Ta", 0.815, 0.0056, 0.6682], ["O", 0.19, 0.8187, 0.9604], ["O", 0.0175, 0.5325, 0.9628], ["O", 0.359, 0.223, 0.9618], ["O", 0.032, 0.4763, 0.6363], ["O", 0.626, 0.9112, 0.8073], ["O", 0.3069, 0.1936, 0.9039], ["Ta", 0.3445, 0.6125, 0.7037], ["O", 0.6825, 0.1729, 0.8223], ["O", 0.8955, 0.3836, 0.6862], ["O", 0.6285, 0.3188, 0.6983], ["O", 0.5099, 0.659, 0.6859], ["Ta", 0.7344, 0.8758, 0.8327], ["O", 0.3709, 0.6843, 0.9598], ["O", 0.8754, 0.4036, 0.8515], ["O", 0.9197, 0.9388, 0.855], ["O", 0.7018, 0.8456, 0.6377], ["Ta", 0.8735, 0.2414, 0.8329], ["O", 0.6968, 0.5679, 0.6893], ["Ta", 0.8158, 0.4934, 0.7005], ["O", 0.3602, 0.7325, 0.6405], ["O", 0.6595, 0.0885, 0.7654], ["Ta", 0.3157, 0.4728, 0.7782], ["Ta", 0.8168, 0.1287, 0.7433], ["O", 0.9643, 0.7077, 0.8461], ["Ta", 0.0195, 0.3512, 0.6634], ["O", 0.5529, 0.403, 0.911], ["Ta", 0.9945, 0.1417, 0.9394], ["Ta", 0.3642, 0.3321, 0.931], ["Ta", 0.7178, 0.521, 0.9344], ["Ta", 0.9504, 0.4773, 0.77], ["O", 0.1217, 0.9892, 0.6839], ["O", 0.6144, 0.9512, 0.671], ["O", 0.369, 0.5783, 0.7419], ["Ti", 0.0064, 0.8213, 0.6636], ["O", 0.4776, 0.9783, 0.9612], ["O", 0.48, 0.4554, 0.7818], ["O", 0.7826, 0.0591, 0.7068], ["O", 0.3329, 0.967, 0.9084], ["O", 0.4423, 0.4021, 0.8514], ["Ta", 0.8216, 0.5259, 0.838], ["Ta", 0.3622, 0.8506, 0.9335], ["O", 0.3116, 0.1616, 0.6384], ["O", 0.3358, 0.7722, 0.6994], ["Ta", 0.5315, 0.6934, 0.9363], ["O", 0.3094, 0.6127, 0.8003], ["O", 0.1298, 0.6185, 0.7652], ["Ta", 0.5515, 0.5454, 0.8777], ["O", 0.6619, 0.8149, 0.9623], ["O", 0.052, 0.0665, 0.9037], ["O", 0.0107, 0.172, 0.6817], ["O", 0.2572, 0.3129, 0.8078], ["Ta", 0.5365, 0.0339, 0.7994], ["O", 0.6729, 0.6685, 0.9153], ["Ta", 0.0276, 0.8819, 0.8256], ["O", 0.9039, 0.1963, 0.9654], ["O", 0.497, 0.8171, 0.9143], ["O", 0.4178, 0.0478, 0.6842], ["Ta", 0.4505, 0.3286, 0.8129]]}, "structure_after_r2scan": {"lattice_angstrom": [[9.567, 5.524, 0.0], [-9.567, 5.524, 0.0], [0.0, 0.0, 46.765]], "sites_fractional": [["Ga", 0.0026, 0.4974, 0.5992], ["Ga", 0.1625, 0.8318, 0.6005], ["Ga", 0.9974, 0.999, 0.6001], ["Ga", 0.1666, 0.33, 0.6001], ["Ga", 0.3347, 0.6745, 0.6018], ["Ga", 0.3289, 0.1625, 0.598], ["Ga", 0.4997, 0.5011, 0.5983], ["Ga", 0.6685, 0.8334, 0.5989], ["Ga", 0.4989, 0.0042, 0.5995], ["Ga", 0.6594, 0.331, 0.6011], ["Ga", 0.8329, 0.668, 0.5998], ["Ga", 0.8347, 0.1663, 0.6006], ["N", 0.1663, 0.6671, 0.5866], ["N", 0.3294, 0.9958, 0.5855], ["N", 0.1636, 0.1643, 0.5854], ["N", 0.3311, 0.5038, 0.5878], ["N", 0.5028, 0.8375, 0.5866], ["N", 0.4952, 0.3321, 0.5855], ["N", 0.6676, 0.6671, 0.585], ["N", 0.8332, 0.0014, 0.586], ["N", 0.6692, 0.1692, 0.587], ["N", 0.8321, 0.4978, 0.5881], ["N", 0.9981, 0.8335, 0.5859], ["N", 0.9999, 0.3295, 0.5857], ["Ga", 0.1671, 0.6672, 0.5448], ["Ga", 0.3324, 0.9989, 0.5442], ["Ga", 0.1659, 0.1663, 0.5442], ["Ga", 0.3325, 0.5008, 0.5452], ["Ga", 0.5004, 0.8339, 0.5448], ["Ga", 0.4995, 0.3331, 0.5442], ["Ga", 0.6674, 0.6672, 0.544], ["Ga", 0.8337, 0.0006, 0.5445], ["Ga", 0.6676, 0.1672, 0.545], ["Ga", 0.833, 0.4996, 0.5453], ["Ga", 0.0, 0.8337, 0.5446], ["Ga", 0.9998, 0.3321, 0.5444], ["N", 0.0, 0.5, 0.5307], ["N", 0.1667, 0.8333, 0.5307], ["N", 0.0, 0.0, 0.5307], ["N", 0.1667, 0.3333, 0.5307], ["N", 0.3333, 0.6667, 0.5307], ["N", 0.3333, 0.1667, 0.5307], ["N", 0.5, 0.5, 0.5307], ["N", 0.6667, 0.8333, 0.5307], ["N", 0.5, 0.0, 0.5307], ["N", 0.6667, 0.3333, 0.5307], ["N", 0.8333, 0.6667, 0.5307], ["N", 0.8333, 0.1667, 0.5307], ["Ga", 0.0, 0.5, 0.4889], ["Ga", 0.1667, 0.8333, 0.4889], ["Ga", 0.0, 0.0, 0.4889], ["Ga", 0.1667, 0.3333, 0.4889], ["Ga", 0.3333, 0.6667, 0.4889], ["Ga", 0.3333, 0.1667, 0.4889], ["Ga", 0.5, 0.5, 0.4889], ["Ga", 0.6667, 0.8333, 0.4889], ["Ga", 0.5, 0.0, 0.4889], ["Ga", 0.6667, 0.3333, 0.4889], ["Ga", 0.8333, 0.6667, 0.4889], ["Ga", 0.8333, 0.1667, 0.4889], ["N", 0.1667, 0.6667, 0.4752], ["N", 0.3333, 1.0, 0.4752], ["N", 0.1667, 0.1667, 0.4752], ["N", 0.3333, 0.5, 0.4752], ["N", 0.5, 0.8333, 0.4752], ["N", 0.5, 0.3333, 0.4752], ["N", 0.6667, 0.6667, 0.4752], ["N", 0.8333, 1.0, 0.4752], ["N", 0.6667, 0.1667, 0.4752], ["N", 0.8333, 0.5, 0.4752], ["N", 0.0, 0.8333, 0.4752], ["N", 1.0, 0.3333, 0.4752], ["Ga", 0.1667, 0.6667, 0.4334], ["Ga", 0.3333, 1.0, 0.4334], ["Ga", 0.1667, 0.1667, 0.4334], ["Ga", 0.3333, 0.5, 0.4334], ["Ga", 0.5, 0.8333, 0.4334], ["Ga", 0.5, 0.3333, 0.4334], ["Ga", 0.6667, 0.6667, 0.4334], ["Ga", 0.8333, 1.0, 0.4334], ["Ga", 0.6667, 0.1667, 0.4334], ["Ga", 0.8333, 0.5, 0.4334], ["Ga", 0.0, 0.8333, 0.4334], ["Ga", 1.0, 0.3333, 0.4334], ["N", 0.0, 0.5, 0.4197], ["N", 0.1667, 0.8333, 0.4197], ["N", 0.0, 0.0, 0.4197], ["N", 0.1667, 0.3333, 0.4197], ["N", 0.3333, 0.6667, 0.4197], ["N", 0.3333, 0.1667, 0.4197], ["N", 0.5, 0.5, 0.4197], ["N", 0.6667, 0.8333, 0.4197], ["N", 0.5, 0.0, 0.4197], ["N", 0.6667, 0.3333, 0.4197], ["N", 0.8333, 0.6667, 0.4197], ["N", 0.8333, 0.1667, 0.4197], ["Ga", 0.0, 0.5, 0.3778], ["Ga", 0.1667, 0.8333, 0.3778], ["Ga", 0.0, 0.0, 0.3778], ["Ga", 0.1667, 0.3333, 0.3778], ["Ga", 0.3333, 0.6667, 0.3778], ["Ga", 0.3333, 0.1667, 0.3778], ["Ga", 0.5, 0.5, 0.3778], ["Ga", 0.6667, 0.8333, 0.3778], ["Ga", 0.5, 0.0, 0.3778], ["Ga", 0.6667, 0.3333, 0.3778], ["Ga", 0.8333, 0.6667, 0.3778], ["Ga", 0.8333, 0.1667, 0.3778], ["N", 0.1667, 0.6667, 0.3641], ["N", 0.3333, 1.0, 0.3641], ["N", 0.1667, 0.1667, 0.3641], ["N", 0.3333, 0.5, 0.3641], ["N", 0.5, 0.8333, 0.3641], ["N", 0.5, 0.3333, 0.3641], ["N", 0.6667, 0.6667, 0.3641], ["N", 0.8333, 1.0, 0.3641], ["N", 0.6667, 0.1667, 0.3641], ["N", 0.8333, 0.5, 0.3641], ["N", 0.0, 0.8333, 0.3641], ["N", 1.0, 0.3333, 0.3641], ["H", 0.3333, 1.0, 0.3423], ["H", 0.1667, 0.1667, 0.3423], ["H", 0.3333, 0.5, 0.3423], ["H", 0.5, 0.8333, 0.3423], ["H", 0.6667, 0.6667, 0.3423], ["H", 0.6667, 0.1667, 0.3423], ["H", 0.8333, 0.5, 0.3423], ["H", 0.0, 0.8333, 0.3423], ["H", 1.0, 0.3333, 0.3423], ["Ga", 0.0025, 0.5018, 0.0008], ["Ga", 0.1706, 0.8328, 0.9998], ["Ga", 0.9966, 0.9957, 0.0016], ["Ga", 0.1655, 0.3287, 0.998], ["Ga", 0.335, 0.6671, 0.9992], ["Ga", 0.3374, 0.1695, 0.001], ["Ga", 0.5016, 0.4994, 0.0002], ["Ga", 0.6665, 0.832, 0.0009], ["Ga", 0.4992, 0.9981, 0.9996], ["Ga", 0.6684, 0.3379, 0.9997], ["Ga", 0.8358, 0.6657, 0.9997], ["Ga", 0.8347, 0.1682, 0.0021], ["N", 0.1713, 0.6679, 0.0142], ["N", 0.3339, 0.0015, 0.0136], ["N", 0.166, 0.1655, 0.0132], ["N", 0.331, 0.4963, 0.0122], ["N", 0.5003, 0.8328, 0.0141], ["N", 0.5025, 0.3357, 0.0147], ["N", 0.6688, 0.6653, 0.0137], ["N", 0.8311, 0.9982, 0.0147], ["N", 0.6658, 0.1681, 0.0126], ["N", 0.8356, 0.5004, 0.0144], ["N", 0.0028, 0.832, 0.0134], ["N", 0.0058, 0.3361, 0.0138], ["Ga", 0.1677, 0.6671, 0.0554], ["Ga", 0.3332, 0.9999, 0.0553], ["Ga", 0.1668, 0.1674, 0.0554], ["Ga", 0.3325, 0.4994, 0.0549], ["Ga", 0.4998, 0.8333, 0.0554], ["Ga", 0.5009, 0.3341, 0.0558], ["Ga", 0.6673, 0.6663, 0.0554], ["Ga", 0.8325, 0.9992, 0.056], ["Ga", 0.6658, 0.1669, 0.0551], ["Ga", 0.8334, 0.5002, 0.0556], ["Ga", 0.0004, 0.8325, 0.0553], ["Ga", 0.002, 0.3346, 0.0556], ["N", 0.0, 0.5, 0.0692], ["N", 0.1667, 0.8333, 0.0692], ["N", 0.0, 0.0, 0.0692], ["N", 0.1667, 0.3333, 0.0692], ["N", 0.3333, 0.6667, 0.0692], ["N", 0.3333, 0.1667, 0.0692], ["N", 0.5, 0.5, 0.0692], ["N", 0.6667, 0.8333, 0.0692], ["N", 0.5, 0.0, 0.0692], ["N", 0.6667, 0.3333, 0.0692], ["N", 0.8333, 0.6667, 0.0692], ["N", 0.8333, 0.1667, 0.0692], ["Ga", 0.0, 0.5, 0.1111], ["Ga", 0.1667, 0.8333, 0.1111], ["Ga", 0.0, 0.0, 0.1111], ["Ga", 0.1667, 0.3333, 0.1111], ["Ga", 0.3333, 0.6667, 0.1111], ["Ga", 0.3333, 0.1667, 0.1111], ["Ga", 0.5, 0.5, 0.1111], ["Ga", 0.6667, 0.8333, 0.1111], ["Ga", 0.5, 0.0, 0.1111], ["Ga", 0.6667, 0.3333, 0.1111], ["Ga", 0.8333, 0.6667, 0.1111], ["Ga", 0.8333, 0.1667, 0.1111], ["N", 0.1667, 0.6667, 0.1248], ["N", 0.3333, 1.0, 0.1248], ["N", 0.1667, 0.1667, 0.1248], ["N", 0.3333, 0.5, 0.1248], ["N", 0.5, 0.8333, 0.1248], ["N", 0.5, 0.3333, 0.1248], ["N", 0.6667, 0.6667, 0.1248], ["N", 0.8333, 1.0, 0.1248], ["N", 0.6667, 0.1667, 0.1248], ["N", 0.8333, 0.5, 0.1248], ["N", 0.0, 0.8333, 0.1248], ["N", 1.0, 0.3333, 0.1248], ["Ga", 0.1667, 0.6667, 0.1666], ["Ga", 0.3333, 1.0, 0.1666], ["Ga", 0.1667, 0.1667, 0.1666], ["Ga", 0.3333, 0.5, 0.1666], ["Ga", 0.5, 0.8333, 0.1666], ["Ga", 0.5, 0.3333, 0.1666], ["Ga", 0.6667, 0.6667, 0.1666], ["Ga", 0.8333, 1.0, 0.1666], ["Ga", 0.6667, 0.1667, 0.1666], ["Ga", 0.8333, 0.5, 0.1666], ["Ga", 0.0, 0.8333, 0.1666], ["Ga", 1.0, 0.3333, 0.1666], ["N", 0.0, 0.5, 0.1803], ["N", 0.1667, 0.8333, 0.1803], ["N", 0.0, 0.0, 0.1803], ["N", 0.1667, 0.3333, 0.1803], ["N", 0.3333, 0.6667, 0.1803], ["N", 0.3333, 0.1667, 0.1803], ["N", 0.5, 0.5, 0.1803], ["N", 0.6667, 0.8333, 0.1803], ["N", 0.5, 0.0, 0.1803], ["N", 0.6667, 0.3333, 0.1803], ["N", 0.8333, 0.6667, 0.1803], ["N", 0.8333, 0.1667, 0.1803], ["Ga", 0.0, 0.5, 0.2221], ["Ga", 0.1667, 0.8333, 0.2221], ["Ga", 0.0, 0.0, 0.2221], ["Ga", 0.1667, 0.3333, 0.2221], ["Ga", 0.3333, 0.6667, 0.2221], ["Ga", 0.3333, 0.1667, 0.2221], ["Ga", 0.5, 0.5, 0.2221], ["Ga", 0.6667, 0.8333, 0.2221], ["Ga", 0.5, 0.0, 0.2221], ["Ga", 0.6667, 0.3333, 0.2221], ["Ga", 0.8333, 0.6667, 0.2221], ["Ga", 0.8333, 0.1667, 0.2221], ["N", 0.1667, 0.6667, 0.2358], ["N", 0.3333, 1.0, 0.2358], ["N", 0.1667, 0.1667, 0.2358], ["N", 0.3333, 0.5, 0.2358], ["N", 0.5, 0.8333, 0.2358], ["N", 0.5, 0.3333, 0.2358], ["N", 0.6667, 0.6667, 0.2358], ["N", 0.8333, 1.0, 0.2358], ["N", 0.6667, 0.1667, 0.2358], ["N", 0.8333, 0.5, 0.2358], ["N", 0.0, 0.8333, 0.2358], ["N", 1.0, 0.3333, 0.2358], ["H", 0.3333, 1.0, 0.2576], ["H", 0.1667, 0.1667, 0.2576], ["H", 0.3333, 0.5, 0.2576], ["H", 0.5, 0.8333, 0.2576], ["H", 0.6667, 0.6667, 0.2576], ["H", 0.6667, 0.1667, 0.2576], ["H", 0.8333, 0.5, 0.2576], ["H", 0.0, 0.8333, 0.2576], ["H", 1.0, 0.3333, 0.2576], ["O", 0.1249, 0.8102, 0.6393], ["O", 0.8516, 0.5218, 0.7998], ["O", 0.4816, 0.0297, 0.6381], ["Ta", 0.6612, 0.6558, 0.6622], ["O", 0.9116, 0.0988, 0.8143], ["Ta", 0.43, 0.8806, 0.6669], ["O", 0.8552, 0.5295, 0.9147], ["O", 0.3482, 0.247, 0.6837], ["O", 0.5713, 0.6806, 0.8567], ["O", 0.1816, 0.6772, 0.916], ["O", 0.8765, 0.284, 0.7486], ["O", 0.5314, 0.5341, 0.6365], ["O", 0.1292, 0.2903, 0.7631], ["O", 0.108, 0.7739, 0.8087], ["O", 0.8304, 0.6814, 0.6395], ["O", 0.8084, 0.7715, 0.8142], ["Ti", 0.0457, 0.1269, 0.7892], ["Ta", 0.4798, 0.1941, 0.6674], ["O", 0.9709, 0.228, 0.8653], ["O", 0.824, 0.8347, 0.6823], ["O", 0.1653, 0.2931, 0.9522], ["O", 0.9429, 0.3445, 0.8032], ["O", 0.8432, 0.6628, 0.9601], ["O", 0.9039, 0.0349, 0.7607], ["O", 0.8268, 0.4864, 0.7391], ["O", 0.6065, 0.3098, 0.6385], ["O", 0.4223, 0.119, 0.8034], ["O", 0.6834, 0.5148, 0.8697], ["Ta", 0.1645, 0.9881, 0.8969], ["O", 0.6692, 0.3786, 0.9617], ["O", 0.1864, 0.4485, 0.6874], ["O", 0.7317, 0.0071, 0.8564], ["O", 0.0372, 0.823, 0.9143], ["O", 0.1506, 0.962, 0.8577], ["Ta", 0.2407, 0.7269, 0.797], ["O", 0.1566, 0.296, 0.6394], ["O", 0.8207, 0.0655, 0.9148], ["O", 0.9761, 0.9916, 0.9626], ["O", 0.8554, 0.1603, 0.6415], ["O", 0.0753, 0.9879, 0.7996], ["Ta", 0.1694, 0.1386, 0.6652], ["O", 0.4953, 0.5061, 0.9601], ["O", 0.9552, 0.6433, 0.6865], ["O", 0.6113, 0.3801, 0.822], ["O", 0.3832, 0.4991, 0.91], ["O", 0.3577, 0.8568, 0.7713], ["Ti", 0.8899, 0.056, 0.8803], ["O", 0.3753, 0.8513, 0.8244], ["Ta", 0.0278, 0.658, 0.9351], ["O", 0.9917, 0.9957, 0.6399], ["Ta", 0.8156, 0.991, 0.6681], ["O", 0.1794, 0.8133, 0.9605], ["O", 0.0074, 0.5261, 0.9626], ["O", 0.357, 0.2093, 0.9629], ["O", 0.0295, 0.4627, 0.6367], ["O", 0.6076, 0.8771, 0.8079], ["O", 0.2854, 0.1891, 0.9065], ["Ta", 0.3431, 0.5885, 0.7057], ["O", 0.6648, 0.1406, 0.8192], ["O", 0.9, 0.3664, 0.6877], ["O", 0.6276, 0.2851, 0.6943], ["O", 0.5097, 0.6386, 0.688], ["Ta", 0.7053, 0.8396, 0.8354], ["O", 0.3558, 0.6757, 0.9597], ["O", 0.8371, 0.368, 0.8538], ["O", 0.8925, 0.9093, 0.8575], ["O", 0.7005, 0.8346, 0.6379], ["Ta", 0.8506, 0.2167, 0.8335], ["O", 0.6871, 0.5387, 0.6872], ["Ta", 0.8041, 0.4645, 0.6998], ["O", 0.3571, 0.7356, 0.6395], ["O", 0.6209, 0.034, 0.7634], ["Ta", 0.2894, 0.4308, 0.7794], ["Ta", 0.7914, 0.0935, 0.7445], ["O", 0.94, 0.6744, 0.85], ["Ta", 0.0203, 0.3363, 0.6633], ["O", 0.5328, 0.3876, 0.9132], ["Ta", 0.9732, 0.128, 0.9411], ["Ta", 0.3514, 0.3224, 0.9346], ["Ta", 0.7043, 0.5156, 0.9348], ["Ta", 0.9196, 0.4517, 0.7717], ["O", 0.1145, 0.9697, 0.6836], ["O", 0.6125, 0.9333, 0.6723], ["O", 0.3514, 0.5408, 0.744], ["Ti", 0.9985, 0.7979, 0.6643], ["O", 0.4683, 0.9712, 0.9612], ["O", 0.4532, 0.4099, 0.783], ["O", 0.7854, 0.0464, 0.7067], ["O", 0.32, 0.9646, 0.9093], ["O", 0.4127, 0.3688, 0.8524], ["Ta", 0.7926, 0.4957, 0.8401], ["Ta", 0.35, 0.8457, 0.9337], ["O", 0.3002, 0.1354, 0.6369], ["O", 0.3393, 0.7508, 0.7007], ["Ta", 0.5155, 0.6843, 0.9365], ["O", 0.2777, 0.567, 0.8017], ["O", 0.0998, 0.5888, 0.7671], ["Ta", 0.5172, 0.5113, 0.8786], ["O", 0.6464, 0.805, 0.9622], ["O", 0.0374, 0.0642, 0.9051], ["O", 0.0114, 0.1577, 0.6816], ["O", 0.2302, 0.2683, 0.8087], ["Ta", 0.5113, 0.9925, 0.7992], ["O", 0.6512, 0.6531, 0.9151], ["Ta", 0.0011, 0.847, 0.8293], ["O", 0.8764, 0.1844, 0.9645], ["O", 0.4811, 0.8073, 0.9141], ["O", 0.3996, 0.0175, 0.6865], ["Ta", 0.4227, 0.2849, 0.8141]]}, "definitions": "The barrier for holes is the channel's valence edge less the insulator's, and that for electrons is the insulator's conduction edge less the channel's. By our own rule, the glass's valence edge passes over one filled level for every 20 anions, which in oxides usually puts it 0.2 to 0.7 eV under the highest, and with nitrogen can put it further. Its conduction edge passes over up to as many empty levels that are spread over fewer than ten atoms.", "run_times": ["r²SCAN and HSE06 on the channel's crystal (4 atoms): 11 s on 16 vCPUs (Intel Xeon).", "melt, quench and vibrations of the glass with PET-MAD, 6 runs (100 atoms): 1,506 to 2,053 s each on 4 vCPUs (AMD EPYC).", "r²SCAN relaxation of the glass in the DFT code, 6 runs (100 atoms): 267 to 587 s each on 16 vCPUs (AMD EPYC, Intel Xeon).", "levels of the glass in the DFT code, once with HSE06 and twice with dielectric-dependent PBE0, 6 runs (100 atoms): 223 to 721 s each on 16 vCPUs (AMD EPYC, Intel Xeon).", "melt and quench of the insulator on the channel with PET-MAD, 10 runs (277 atoms): 678 to 1,717 s each on 16 vCPUs (AMD EPYC, Intel Xeon).", "r²SCAN relaxation of the stack in the DFT code, 10 runs (367 atoms): 344 to 980 s each on 16 vCPUs (AMD EPYC, Intel Xeon)."]}